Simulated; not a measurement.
{"formula": "C4H12AuN", "space_group": "P4/nmm", "property": "Mössbauer parameters", "of": {"nucleus": "197Au"}, "method": {"name": "r²SCAN+rVV10", "program": "dft", "known_error": "Those of linear gold(I) were 11 to 38% too small, and those of square-planar gold(III) up to 1.9 mm/s off, most of all where the measured one is near zero."}, "notes": ["Spin–orbit coupling is left out, which can move the gradients at and beside Au. In our tests it moved some heavy elements' by next to nothing, and Bi's in Bi₂Se₃ by over half.", "The line was fitted to shifts from −1.47 to +2.45 mm/s, so one outside that range may be further off.", "The remaining notes are on the crystal's structure and ground state.", "In a crystal of molecules, the gap in r²SCAN+rVV10 was typically 35 to 45% narrower than by G₀W₀ in our tests.", "With spin–orbit coupling a gap in r²SCAN+rVV10 is usually too narrow, so it needn't be nearer the real one than the gap without."], "structure": {"origin_choice": 2, "cell": {"a": 7.489, "c": 5.351}, "sites": [["N", "2a", 0.75, 0.25, 0], ["H", "8i", 0.25, 0.0297, 0.0411], ["H", "16k", 0.0918, 0.63, 0.7223], ["Au", "2c", 0.25, 0.25, 0.638], ["C", "8i", 0.25, 0.5879, 0.1623]], "relaxed_in": "r²SCAN+rVV10", "starting_structure": "a measured one from the Crystallography Open Database"}, "values": {"sites": {"Au": {"isomer_shift_mm_per_s": null, "quadrupole_splitting_mm_per_s": -0.02, "Vzz_1e21_V_per_m2": -0.23, "asymmetry": 0, "Vzz_axis": "along c"}}}, "ground_state": {"method": "r²SCAN+rVV10", "program": "dft", "energy_above_hull_meV_per_atom": 198, "magnetic_order": "none"}, "notes_on_the_results": {"notes": ["The parameters are for atoms at rest. Velocities are for the γ ray of 77.3 keV. The splitting has the sign of eQVzz, for the ground level's tabulated quadrupole moment Q of +547 mb (Stone, IAEA, INDC(NDS)-0833, 2021).", "At Au the isomer shift comes out as +8.07 mm/s.", "By Löwdin's projections in the DFT code, Au's d orbitals hold 9.91 electrons, and dxy + dx²−y² − (dxz + dyz)/2 − dz² is +0.01, with z along the axis of Vzz. These counts move charge from anions to cations, so they compare only between sites with like neighbours, and to about 0.03 electron. A positive imbalance makes Vzz more positive, but uneven p orbitals, which aren't counted, often outweigh it.", "The isomer shift is against a source in Pt, from the density at the nucleus by a straight line that is fitted to the measured shifts of 12 sites. It misses those by nearly a fifth of their range, so the shift isn't given as a value."]}, "run_times": {"this_property": ["r²SCAN+rVV10 single point with electric field gradients (36 atoms, 175 k-points): 45 s on 4 vCPUs (Intel Xeon).", "r²SCAN+rVV10 single point (36 atoms, 175 k-points): 11 s on 16 vCPUs (Intel Xeon).", "Together these used 5.9 vCPU-minutes."]}}